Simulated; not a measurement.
{"formula": "Ca4Rh2CuZn", "space_group": "P-6m2", "property": "plasma frequency and Fermi velocity", "method": {"name": "r²SCAN+rVV10", "program": "The DFT code and BoltzTraP2 26.3.1", "known_error": "In our tests on 28 metals, its plasma frequencies missed the measured ones by 13% in the median and were mostly too high, most of all in the magnets Fe and FeSn, at 1.7 and 2.6 times the measured."}, "notes": ["BoltzTraP2 interpolated the bands from 480 irreducible k-points. The sums over the Fermi surface are at 300 K, without spin–orbit coupling. The plasma frequency is Drude's, unscreened. All electrons are taken to have one mean free path λ, which isn't calculated. Correlations that make electrons heavier are left out."], "values": {"plasma_frequency_eV": 3.37, "rms_fermi_velocity_1e5_m_per_s": 4.21, "resistivity_times_mean_free_path_1e-16_ohm_m2": 21.2, "lowest_plasma_frequency_eV": 3.19, "highest_plasma_frequency_eV": 3.71, "resistivity_times_mean_free_path_along_best_axis_1e-16_ohm_m2": 19.2, "resistivity_times_mean_free_path_along_worst_axis_1e-16_ohm_m2": 22.3}, "structure": {"cell": {"a": 4.19, "c": 14.372}, "sites": [["Ca", "2g", 0, 0, 0.3701], ["Ca", "2h", "1/3", "2/3", 0.125], ["Rh", "1e", "2/3", "1/3", 0], ["Rh", "1f", "2/3", "1/3", 0.5], ["Cu", "1a", 0, 0, 0], ["Zn", "1d", "1/3", "2/3", 0.5]], "relaxed_in": "r²SCAN+rVV10", "starting_structure": "a calculated one from the Open Quantum Materials Database"}, "ground_state": {"method": "r²SCAN+rVV10", "program": "dft", "energy_above_hull_meV_per_atom": 74, "magnetic_order": "none"}, "notes_on_the_results": {"notes": ["The plasma frequency is 3.19 eV in the ab plane and 3.71 along c, with a root mean square of 3.37. On their own k-mesh, these sums have 0.67 states per eV and atom at the Fermi level.", "The resistivity times λ is 22.3 × 10⁻¹⁶ Ω m² in the ab plane and 19.2 along c, with a harmonic mean of 21.2."]}, "run_times": {"this_property": ["r²SCAN+rVV10 single point with band energies (8 atoms, 300 k-points, bands at 48 k-points): 48 s on 4 vCPUs (Intel Xeon).", "r²SCAN+rVV10 single point with band energies, 6 runs (8 atoms, 300 k-points): from 15 s (bands at 90 k-points) to 36 s (bands at 320 k-points) on 16 vCPUs (Intel Xeon), summing to 2.8 min.", "BoltzTraP2, band interpolation and Boltzmann transport, 4 runs (8 atoms, 4 bands): from 4 s (90 irreducible k-points) to 7 s (208 irreducible k-points) on 4 vCPUs (AMD EPYC), summing to 22 s.", "Together these used 49 vCPU-minutes."]}}